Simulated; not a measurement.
{"material": "amorphous SiO₂/largely crystalline HfO₂ with an oxide layer of 50% Ga and 50% Sr", "family": "dipole layers between amorphous silica and largely crystalline hafnia", "design": {"dopant": "Sr", "codopant": "Ga", "share": 50}, "added_cations_1e14_per_cm2": {"Ga": 3.63, "Sr": 3.63}, "method": "Learned potentials made this structure. NEP89 quenched the two films, and PET-MAD relaxed them, and then, with every mass set to 25 u, melted the middle of the stack at 5000 K, held it at 3200 K for 4.5 ps, cooled it to 1400 K in 9 ps and then to 100 K, and relaxed it. r²SCAN at 500 eV (PAW, Γ point, dipole correction) then relaxed it for up to 12 steps, towards 0.12 eV/Å. Atoms tagged 0 stayed where the potentials put them, and those tagged 2 moved as one body. The undoped stacks' and crystalline oxides' values were calculated beforehand in the DFT code, with the same PAW files. A threshold shift is the vacuum step of a blank, which is the same stack with a layer of HfO₂, less this stack's.", "check_against_measurements": "This method missed its check: for six elements, differences between mean shifts were 0.32 V off, where 0.25 was allowed and predicting no change gives 0.44. That supports a large change's direction, and not its size. The other quantities are unchecked. No measured shift was compared for Ga. Measured with Sr alone, in other stacks: the most negative of five caps of unknown dose (Kirsch et al., Applied Physics Letters, 2008), whose shifts were 0.25 to 0.6 V in size (Sivasubramani et al., VLSI Symposium 2007).", "limits": "There is no silicon channel, gate metal or fixed charge, and the layer was put at the interface by hand. The potentials have no explicit long-range electrostatics. PET-MAD's energies favour large dipoles more than r²SCAN's do, so it probably exaggerates differences between layers. The slab's free faces can set its gap. The melt's height is fixed by an assumed volume for each oxide, which the added thickness mostly repeats.", "note": "This is one small glass. Its step scatters from glass to glass by 0.6 to 1.2 V, depending on the layer, so only the mean of many is a prediction. A state's shares are as the DFT code divides it among the atoms, and another division would give other shares.", "zero_of_the_shifts": "The blank only adds HfO₂ to HfO₂, which should shift nothing, yet its vacuum step lies 0.26 ± 0.05 V from that of the stack with no layer, for an unknown cause. So the zero of these shifts is unsure by about that much, and those from the blank were mostly more negative than the measured ones.", "threshold_shift_of_all_cells_V": {"mean": -0.615, "standard_error": 0.08, "cells": 128, "mean_from_the_stack_with_no_layer": -0.35}, "r2SCAN": {"vacuum_step_hafnia_less_silica_eV": -1.446, "slab_gap_eV": 3.881, "highest_filled_state_shares": {"Si": 0.05, "O": 0.95, "Hf": 0.0, "Ga": 0.0, "Sr": 0.0}, "lowest_empty_state_shares": {"Si": 0.0, "O": 0.46, "Hf": 0.52, "Ga": 0.01, "Sr": 0.01}, "threshold_shift_V": -0.094, "largest_force_left_eV_per_angstrom": 0.108, "dopants": {"Ga": {"effective_coordination_number": 3.92, "oxygen_bond_angstrom": 1.845, "share_of_its_oxygens_on_Si": 0.21, "share_of_its_oxygens_on_Hf": 0.79}, "Sr": {"effective_coordination_number": 5.36, "oxygen_bond_angstrom": 2.57, "share_of_its_oxygens_on_Si": 0.38, "share_of_its_oxygens_on_Hf": 0.81}}, "Si_O_Si_bridges": 45, "oxygens_on_one_Si": 7, "O_O_bonds": 0}, "structure_from_the_learned_potentials": {"cell_angstrom": [10.5, 10.5, 30.0], "elements": "Si O Si O O O O Si Si Si O Si Si O O O O O Si O O O Si Si O O Si O O Si Si O Si O O O O O Si O O Si O O O O O Si Si O O O O Si Si O O O O O O Si Si O O O O Si O Si O O O Hf Hf O Hf Hf O Hf Hf O O O O O O O O O Hf Hf Hf O O O O O O O Hf Hf Hf Hf O O O O Hf O O O Hf O O Hf O O O O O Hf O O O O O Hf O O O O Hf O Hf Hf Hf Hf O O O O O Hf Ga Sr O O O Ga Ga O O Sr O Sr Ga Sr O O O O", "tags": "111110010000110110011101010101100001001110000101001011000001110010111011222111211211211111222111121211121212111112122212112122121112111112111221111111111111111111", "positions_angstrom": [[6.432, 6.659, 10.145], [1.245, 0.754, 13.099], [1.828, 4.261, 11.013], [3.721, 1.191, 12.558], [7.199, 0.441, 10.237], [4.228, 0.771, 6.438], [3.615, 0.023, 8.792], [10.068, 6.076, 10.49], [8.544, 1.323, 6.554], [1.654, 8.799, 7.058], [7.317, 7.693, 6.535], [6.32, 3.353, 6.59], [7.825, 4.306, 11.326], [7.262, 3.091, 10.448], [10.498, 6.438, 8.979], [6.739, 5.5, 11.252], [9.093, 4.815, 10.459], [3.289, 8.769, 6.889], [4.272, 9.977, 7.407], [7.02, 7.988, 10.81], [0.178, 4.407, 16.696], [1.686, 8.866, 14.276], [1.027, 1.058, 6.269], [5.886, 2.992, 9.605], [3.034, 5.487, 8.455], [4.924, 2.073, 10.514], [7.544, 6.204, 7.177], [9.509, 7.299, 11.421], [8.376, 9.32, 8.418], [5.209, 1.782, 12.097], [8.802, 2.542, 13.651], [3.107, 3.1, 7.564], [0.102, 6.146, 7.399], [7.594, 2.522, 6.005], [7.888, 10.376, 6.138], [8.881, 1.485, 12.475], [9.104, 5.886, 6.87], [1.35, 9.315, 8.6], [2.192, 1.4, 11.983], [9.476, 0.026, 10.602], [0.823, 5.506, 11.428], [2.081, 4.222, 8.099], [1.308, 1.248, 7.874], [0.946, 4.78, 7.092], [2.177, 1.953, 5.491], [1.83, 3.01, 12.017], [8.712, 1.345, 8.198], [8.053, 7.918, 12.058], [7.343, 9.203, 7.138], [6.665, 4.953, 6.597], [5.492, 3.172, 12.91], [1.139, 9.95, 6.011], [6.355, 0.715, 12.53], [4.043, 5.488, 9.713], [8.544, 0.18, 9.322], [5.803, 9.532, 7.53], [6.145, 2.661, 8.068], [0.892, 7.412, 6.749], [7.179, 6.339, 8.756], [9.31, 6.645, 15.243], [1.438, 3.758, 9.525], [8.015, 0.33, 11.702], [2.012, 0.276, 8.986], [4.918, 3.121, 5.753], [3.25, 5.027, 11.05], [10.025, 1.533, 5.909], [1.897, 0.813, 10.507], [1.007, 10.333, 14.402], [5.19, 4.43, 9.426], [3.613, 2.255, 6.264], [4.83, 6.876, 9.933], [8.198, 9.426, 12.558], [2.026, 9.671, 22.66], [9.032, 7.999, 23.791], [0.293, 5.563, 22.182], [8.823, 6.863, 18.207], [8.995, 2.66, 21.602], [10.411, 6.456, 16.769], [9.041, 4.573, 22.688], [4.104, 5.908, 18.287], [2.202, 8.732, 16.42], [7.282, 6.754, 23.918], [5.511, 7.485, 18.382], [7.215, 1.157, 21.38], [5.53, 1.607, 23.365], [6.017, 6.735, 15.77], [4.963, 2.78, 15.664], [3.895, 1.388, 17.599], [0.22, 9.003, 20.226], [3.644, 8.96, 20.391], [3.773, 0.272, 23.198], [7.274, 0.271, 23.209], [5.529, 8.008, 23.784], [8.895, 9.921, 18.663], [7.098, 1.82, 17.534], [1.603, 6.822, 15.785], [0.345, 1.011, 21.379], [3.784, 9.194, 24.501], [7.35, 6.326, 20.259], [9.032, 1.603, 23.381], [0.188, 0.458, 19.369], [5.266, 2.857, 17.705], [3.6, 0.435, 19.309], [3.793, 5.566, 22.181], [5.519, 10.102, 19.141], [2.031, 1.607, 23.363], [3.351, 4.161, 17.768], [2.021, 7.1, 21.984], [8.991, 7.888, 19.988], [3.718, 1.102, 21.336], [9.097, 1.754, 19.754], [7.228, 9.446, 16.317], [2.062, 2.599, 21.603], [5.543, 4.58, 22.678], [3.741, 6.189, 20.186], [0.272, 0.269, 23.208], [5.523, 7.099, 21.978], [3.782, 6.752, 23.921], [7.488, 4.465, 15.452], [0.278, 9.189, 24.509], [7.638, 6.962, 13.245], [7.273, 0.692, 19.331], [7.272, 9.192, 24.509], [7.406, 9.031, 20.445], [2.042, 4.577, 22.679], [0.283, 6.748, 23.927], [7.296, 3.688, 21.146], [7.297, 5.564, 22.18], [3.754, 3.65, 21.158], [8.703, 4.066, 18.25], [0.088, 8.622, 16.953], [5.531, 9.672, 22.649], [8.942, 3.044, 16.538], [1.993, 9.852, 18.568], [9.169, 9.979, 16.558], [5.566, 8.284, 20.211], [5.532, 2.713, 21.584], [2.028, 8.003, 23.789], [0.391, 6.307, 20.182], [2.439, 7.206, 18.14], [9.96, 1.342, 17.197], [9.035, 7.096, 21.983], [9.026, 9.667, 22.663], [1.95, 7.916, 19.992], [7.523, 6.266, 14.916], [2.196, 2.664, 16.013], [9.925, 10.232, 14.733], [7.648, 2.054, 14.766], [10.004, 2.894, 14.655], [7.582, 5.408, 18.657], [6.266, 3.401, 14.549], [0.289, 3.613, 21.181], [8.278, 3.922, 12.839], [0.893, 4.14, 18.933], [1.839, 0.293, 15.739], [0.569, 6.94, 13.557], [5.844, 8.256, 16.693], [5.597, 0.365, 15.058], [5.533, 2.118, 19.62], [1.839, 1.856, 19.549], [4.193, 8.996, 16.273], [5.874, 4.796, 18.246]]}, "structure_after_r2SCAN": {"cell_angstrom": [10.5, 10.5, 30.0], "elements": "Si O Si O O O O Si Si Si O Si Si O O O O O Si O O O Si Si O O Si O O Si Si O Si O O O O O Si O O Si O O O O O Si Si O O O O Si Si O O O O O O Si Si O O O O Si O Si O O O Hf Hf O Hf Hf O Hf Hf O O O O O O O O O Hf Hf Hf O O O O O O O Hf Hf Hf Hf O O O O Hf O O O Hf O O Hf O O O O O Hf O O O O O Hf O O O O Hf O Hf Hf Hf Hf O O O O O Hf Ga Sr O O O Ga Ga O O Sr O Sr Ga Sr O O O O", "tags": "111110010000110110011101010101100001001110000101001011000001110010111011222111211211211111222111121211121212111112122212112122121112111112111221111111111111111111", "positions_angstrom": [[6.418, 6.724, 10.117], [1.152, 0.906, 13.029], [1.838, 4.34, 11.001], [3.695, 1.21, 12.551], [7.194, 0.463, 10.226], [4.228, 0.771, 6.438], [3.615, 0.023, 8.792], [10.048, 6.126, 10.497], [8.544, 1.323, 6.554], [1.654, 8.799, 7.058], [7.317, 7.693, 6.535], [6.32, 3.353, 6.59], [7.747, 4.386, 11.32], [7.224, 3.15, 10.448], [10.498, 6.438, 8.979], [6.641, 5.557, 11.228], [9.037, 4.898, 10.491], [3.289, 8.769, 6.889], [4.272, 9.977, 7.407], [7.041, 8.055, 10.74], [-0.001, 4.742, 16.64], [1.464, 9.097, 14.305], [1.027, 1.058, 6.269], [5.86, 3.018, 9.594], [3.034, 5.487, 8.455], [4.891, 2.096, 10.492], [7.544, 6.204, 7.177], [9.512, 7.371, 11.416], [8.376, 9.32, 8.418], [5.178, 1.821, 12.076], [8.73, 2.654, 13.66], [3.107, 3.1, 7.564], [0.102, 6.146, 7.399], [7.594, 2.522, 6.005], [7.888, 10.376, 6.138], [8.829, 1.599, 12.478], [9.104, 5.886, 6.87], [1.35, 9.315, 8.6], [2.182, 1.474, 11.954], [9.48, 0.093, 10.605], [0.801, 5.551, 11.428], [2.081, 4.222, 8.099], [1.308, 1.248, 7.874], [0.946, 4.78, 7.092], [2.177, 1.953, 5.491], [1.889, 3.094, 12.002], [8.712, 1.345, 8.198], [8.044, 8.005, 12.01], [7.343, 9.203, 7.138], [6.665, 4.953, 6.597], [5.408, 3.216, 12.885], [1.139, 9.95, 6.011], [6.342, 0.786, 12.513], [4.048, 5.537, 9.695], [8.544, 0.18, 9.322], [5.803, 9.532, 7.53], [6.145, 2.661, 8.068], [0.892, 7.412, 6.749], [7.179, 6.339, 8.756], [9.206, 6.981, 15.143], [1.44, 3.788, 9.532], [7.994, 0.414, 11.705], [2.012, 0.276, 8.986], [4.918, 3.121, 5.753], [3.246, 5.131, 11.042], [10.025, 1.533, 5.909], [1.898, 0.853, 10.491], [0.853, 10.595, 14.379], [5.159, 4.446, 9.399], [3.613, 2.255, 6.264], [4.824, 6.937, 9.866], [8.202, 9.499, 12.539], [1.834, 10.093, 22.606], [8.84, 8.422, 23.736], [0.101, 5.985, 22.128], [8.615, 7.281, 18.136], [8.802, 3.082, 21.552], [10.207, 6.813, 16.73], [8.849, 4.996, 22.633], [3.928, 6.31, 18.245], [2.046, 9.045, 16.415], [7.09, 7.177, 23.864], [5.347, 7.869, 18.339], [7.008, 1.582, 21.329], [5.338, 2.03, 23.31], [5.969, 7.052, 15.745], [4.868, 3.163, 15.616], [3.739, 1.756, 17.512], [0.025, 9.428, 20.186], [3.46, 9.392, 20.36], [3.581, 0.694, 23.143], [7.082, 0.694, 23.154], [5.337, 8.43, 23.729], [8.698, 10.307, 18.634], [6.947, 2.264, 17.528], [1.456, 7.097, 15.838], [0.162, 1.445, 21.328], [3.592, 9.616, 24.446], [7.178, 6.735, 20.201], [8.84, 2.026, 23.326], [0.003, 0.881, 19.307], [5.075, 3.281, 17.642], [3.435, 0.857, 19.262], [3.601, 5.988, 22.126], [5.343, 10.505, 19.088], [1.839, 2.03, 23.308], [3.197, 4.548, 17.726], [1.829, 7.523, 21.929], [8.796, 8.316, 19.929], [3.525, 1.529, 21.288], [8.9, 2.164, 19.716], [7.037, 9.838, 16.3], [1.866, 3.018, 21.555], [5.351, 5.002, 22.623], [3.581, 6.601, 20.14], [0.08, 0.692, 23.153], [5.331, 7.522, 21.924], [3.59, 7.175, 23.867], [7.399, 4.722, 15.403], [0.086, 9.612, 24.454], [7.536, 7.028, 13.142], [7.084, 1.122, 19.28], [7.08, 9.615, 24.454], [7.211, 9.431, 20.431], [1.85, 5.0, 22.624], [0.091, 7.171, 23.873], [7.101, 4.106, 21.094], [7.105, 5.986, 22.126], [3.557, 4.074, 21.111], [8.555, 4.498, 18.204], [-0.093, 8.961, 16.928], [5.339, 10.095, 22.594], [8.791, 3.4, 16.529], [1.814, 10.263, 18.536], [8.99, 10.329, 16.538], [5.376, 8.699, 20.159], [5.336, 3.132, 21.534], [1.836, 8.425, 23.734], [0.213, 6.727, 20.119], [2.298, 7.639, 18.126], [9.828, 1.681, 17.214], [8.843, 7.519, 21.928], [8.834, 10.089, 22.608], [1.758, 8.358, 19.956], [7.429, 6.522, 14.861], [1.946, 2.959, 16.023], [9.779, 10.616, 14.74], [7.563, 2.251, 14.788], [9.918, 3.102, 14.646], [7.403, 5.82, 18.599], [6.219, 3.613, 14.472], [0.095, 4.042, 21.124], [8.145, 4.012, 12.847], [0.741, 4.566, 18.889], [1.736, 0.585, 15.673], [0.597, 7.085, 13.536], [5.722, 8.576, 16.639], [5.277, 0.702, 15.116], [5.303, 2.521, 19.563], [1.662, 2.284, 19.486], [4.037, 9.258, 16.215], [5.702, 5.2, 18.199]]}, "run_times": ["melt and quench of 2 cells with the learned potential PET-MAD, 64 runs (162 atoms): 2,303 to 5,479 s each on 4 vCPUs (AMD EPYC, Intel Xeon).", "r²SCAN relaxation, 128 runs (162 atoms): 106 to 926 s each on 16 vCPUs (AMD EPYC, Intel Xeon).", "HSE06 single point, 4 runs (162 atoms): 407 to 569 s each on 16 vCPUs (AMD EPYC)."]}